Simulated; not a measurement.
{"fragment": "CH3F", "formula": "CH3F", "face": "CoSi(100)", "about": "Part of a network of reactions for the thermal atomic layer deposition of CoSi on itself. The slab was cut from the crystal at rev-vdW-DF2's lattice (a = 4.419 Å), and is 7.5 Å thick, with its lowest 50% of atoms held and Co and Si outermost. In rev-vdW-DF2 it had the lowest surface energy, by only 1 to 3%, of 29 endings of 6 low-index faces that aren't polar, each in its smallest cell, at chemical potentials midway between those of the film's equilibria with its two neighbouring solids. In rev-vdW-DF2's tests of this slab with Cl, CO and an adatom, a finer k-mesh than the energies' moved an energy of adsorption by up to 0.008 eV (0.5%), a wider cell (where the site was the same) by 0.005 eV (0.3%), and more held layers by 0.01 eV (0.7%), where the percentages are of those energies' mean size. The clean slab has no moment in rev-vdW-DF2, but r²SCAN+rVV10 has a magnetic state that is 20 meV an atom lower, which isn't used.", "method": "Plane-wave PAW DFT. rev-vdW-DF2 made the structures and vibrations, from starts that learned potentials proposed, and r²SCAN+rVV10, optB88-vdW and RPBE are single points on those structures. optB88-vdW is close kin to rev-vdW-DF2, so their agreement shows little, and RPBE has no dispersion, so it binds large fragments too weakly. A star marks what is adsorbed. Each fragment is alone in its cell on a clean face, where a film that grows is crowded and rough. Energies are electronic, with no zero-point energy unless they say so. The slab is Co48Si48, with its lowest 48 atoms held, in a cell of 1.17 nm² by 25 Å, with a dipole correction. Its k-mesh is 2×2 shifted for structures and 3×3 for energies, which are extrapolated from a Gaussian smearing of 0.2 eV. Each energy had a search for lower electronic states. rev-vdW-DF2's also tested for a magnet, and the other methods have spin only where it found one. Free molecules and solids were relaxed in rev-vdW-DF2 too, in cells and meshes of their own, and each method has one cutoff for them and the slab. Atoms count as bonded within 1.22 times the sum of their covalent radii plus 0.1 Å, and hollows of different stacking aren't told apart. Wavenumbers are with the slab held still, so by the reduced mass the stretch of a bond to one of its atoms is too low, by up to about half where that atom is much the lighter.", "search": "The learned potential PET-MAD relaxed 40 starts, which were made by docking it at random sites. It then tried 16 changes to the lowest. Another learned potential relaxed 96 more starts. DFT relaxed 5 of the proposed structures.", "known_errors": ["Against 9 binding energies of H, O and small molecules on Ru, Rh and Ir, derived from measurements, the mean absolute error was 0.33 eV (29% of the mean size) in rev-vdW-DF2, 0.49 (43%) in r²SCAN+rVV10, 0.33 (29%) in optB88-vdW and 0.29 (25%) in RPBE. In rev-vdW-DF2, all of them were too strong. RPBE's error is mostly that of NH₃ and two alkanes, which it binds too weakly or not at all. In rev-vdW-DF2, 7 differences between them of over 0.2 eV (0.61 on average) were 25% off, and 100% had the right sign. So rev-vdW-DF2 missed our pass mark (0.2 eV and 25%, with differences under 50% off and 85% right in sign). Trends between faces are barely tested. No measured case had a halogen, a precursor or a large ligand, or was on Mo or a compound.", "A random 75 early fragments were searched again, about three times as hard and from another seed. In rev-vdW-DF2 that found a state over 0.1 eV lower (3% of a mean formation energy) in 6 of them, by at most 0.8 eV. The larger ones among them had had about 50 to 65 starts on PET-MAD, where later ones have 112."], "adsorption_energy_eV": {"reaction": "CH3F(g) → CH3F*", "rev-vdW-DF2": -0.36, "r²SCAN+rVV10": -0.49, "optB88-vdW": -0.4, "RPBE": 0.06, "range": "0.55 eV, 168% of their mean size (0.13 eV without RPBE)", "signs": "differ, but only by RPBE's"}, "formation_energy_eV": {"reaction": "CH4(g) + HF(g) → CH3F* + H2(g)", "rev-vdW-DF2": 0.76, "r²SCAN+rVV10": 0.71, "optB88-vdW": 0.67, "RPBE": 1.27, "range": "0.60 eV, 70% of their mean size (0.09 eV without RPBE)", "signs": "agree"}, "desorption": {"about": "Whole, by detailed balance with an ideal gas, assuming that every collision sticks with no barrier, on 15 sites a nm². It may react sooner. The adsorbate's atoms vibrate harmonically on a rigid slab, with imaginary modes and those under 50 cm⁻¹ raised to that, which understates the entropy of what is loosely bound.", "°C": [200, 300, 400], "rev-vdW-DF2_zero_point_change_on_adsorbing_eV": 0.03, "free_energy_of_adsorption_at_10_Pa_eV": {"rev-vdW-DF2": [0.7, 0.91, 1.11], "r²SCAN+rVV10": [0.57, 0.77, 0.97], "optB88-vdW": [0.66, 0.86, 1.06]}, "log10_rate_constant_per_s": {"rev-vdW-DF2": [11.6, 12.1, 12.4], "r²SCAN+rVV10": [10.2, 10.9, 11.4], "optB88-vdW": [11.1, 11.7, 12.0], "range": [1.4, 1.2, 1.0]}, "unbound_at_this_structure_or_too_weakly_bound_for_a_rate_in": ["RPBE"]}, "in_rev-vdW-DF2": {"bonded": "no bond to the slab", "bonds_to_the_slab_Å": "none, and the nearest contact is 2.27 Å", "own_bonds_Å": {"C1–H2": 1.1, "C1–H3": 1.1, "C1–H4": 1.1, "C1–F5": 1.42}, "bader_charge_e": -0.02, "bader_charges_e": {"C1": 0.49, "H2": 0.04, "H3": 0.05, "H4": 0.04, "F5": -0.65}, "work_function_eV": {"clean": 4.79, "with_it": 4.29}, "largest_move_of_a_slab_atom_Å": 0.06, "wavenumbers_cm-1": "43 64 73 113 121 172 929 1143 1145 1415 1425 1431 2951 3046 3063", "poses_and_their_eV_above_it_on_the_structures_mesh": [["no bond to the slab", 0.0], ["no bond to the slab", 0.03]], "structure_Å": "C1 0.00 0.00 2.91; H2 -0.07 -0.19 3.98; H3 -0.73 0.76 2.58; H4 1.02 0.28 2.61; F5 -0.32 -1.22 2.25"}, "run_times": ["a search for a fragment's poses with the learned potential PET-MAD (101 atoms): 281 s on 16 vCPUs (AMD EPYC).", "relaxations with a learned potential, and not DFT (101 atoms): 27 s on one shared H100.", "rev-vdW-DF2 relaxation of a slab, 6 runs (96 to 101 atoms): 26 to 805 s each on 16 vCPUs (AMD EPYC, Intel Xeon).", "rev-vdW-DF2 single point on a slab, with a search for lower electronic states, 3 runs (96 to 101 atoms): 18 to 772 s each on 16 vCPUs (AMD EPYC, Intel Xeon).", "r²SCAN+rVV10 single point on a slab, with a search for lower electronic states, 2 runs (96 to 101 atoms): 173 to 462 s each on 16 vCPUs (AMD EPYC, Intel Xeon).", "optB88-vdW single point on a slab, with a search for lower electronic states, 2 runs (96 to 101 atoms): 42 to 118 s each on 16 vCPUs (AMD EPYC, Intel Xeon).", "RPBE single point on a slab, with a search for lower electronic states, 2 runs (96 to 101 atoms): 36 to 164 s each on 16 vCPUs (AMD EPYC, Intel Xeon).", "rev-vdW-DF2 force constants of an adsorbate by finite differences in the DFT code (101 atoms): 475 s on 16 vCPUs (AMD EPYC)."]}